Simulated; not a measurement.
{"series": "Responses to fields and strains: Fluorite oxides with 6 Y on cation sites and 3 anion vacancies, in a cell of 32 formula units, stress-free", "what_changes": "the host", "about": "These values are gathered from the members' own records, and the series may have further members that aren't given here. A pair of members is compared in the methods that have both. The methods disagree on it if two put it in opposite orders, each by more than any stated margin, and it's otherwise too close to tell if one is within that margin. Signs are counted likewise. A percentage is null where the mean size is within the margin. Agreement between methods doesn't show that they're right.", "quantities": [{"quantity": "the polar phase's mean static permittivity", "methods_and_checks": ["DFT, for one domain at 0 K, from structures that the learned potential PET-MAD proposed. Each functional has its own relaxations. Against measurements, the static permittivity of stress-free cells in r²SCAN+rVV10 had errors of −31 to +145% (8 values) in HfO2 and its alloys and −11 to +27% (6 values) in ZrO2 and its alloys."], "members": [{"member": "Hf0.5Zr0.5O2", "note": "In every method the polar cell lies 25 to 31% of the way from the pure phase to the antipolar phase or the tetragonal phase, so its piezoelectric constants can be far from an undistorted one's. Of two searches for the stress-free polar phase, before any neutral vacancy was added, the less distorted cell was kept, which lay 25% of the way to another phase or variant. The other, at 39%, was 24 meV per formula unit lower in r²SCAN+rVV10.", "r²SCAN+rVV10": 25.5, "r²SCAN": 25.9, "PBEsol": 26.8, "LDA": 30.4, "HSE06": 25.1}, {"member": "HfO2", "note": "In every method the polar cell lies 40 to 42% of the way from the pure phase to the tetragonal phase, so its piezoelectric constants can be far from an undistorted one's.", "r²SCAN+rVV10": 24.3, "r²SCAN": 24.5, "PBEsol": 27.2, "HSE06": 24.0}, {"member": "ZrO2", "note": "In every method the polar cell lies 37 to 38% of the way from the pure phase to the tetragonal phase, so its piezoelectric constants can be far from an undistorted one's. Of two searches for the stress-free polar phase, before any neutral vacancy was added, the less distorted cell was kept, which lay 37% of the way to another phase or variant. The other, at 41%, was 8 meV per formula unit lower in r²SCAN+rVV10.", "r²SCAN+rVV10": 29.0, "r²SCAN": 28.7, "PBEsol": 30.2, "HSE06": 27.4}], "agreement": {"margin": 0.3, "all methods": {"on_each_member's_sign": {"agree": 3, "disagree": 0}, "on_each_pair's_order": {"agree": 2, "disagree": 1}}, "r²SCAN against r²SCAN+rVV10": {"on_each_member's_sign": {"agree": 3, "disagree": 0}, "on_each_pair's_order": {"agree": 3, "disagree": 0}, "mean_difference": 0.1, "mean_absolute_difference_as_percent_of_the_mean_size": 1.1, "mean_absolute_difference_in_changes_between_members_as_percent_of_their_mean_size": 14.9}, "PBEsol against r²SCAN+rVV10": {"on_each_member's_sign": {"agree": 3, "disagree": 0}, "on_each_pair's_order": {"agree": 2, "disagree": 1}, "mean_difference": 1.8, "mean_absolute_difference_as_percent_of_the_mean_size": 6.9, "mean_absolute_difference_in_changes_between_members_as_percent_of_their_mean_size": 36.2}, "HSE06 against r²SCAN+rVV10": {"on_each_member's_sign": {"agree": 3, "disagree": 0}, "on_each_pair's_order": {"agree": 3, "disagree": 0}, "mean_difference": -0.767, "mean_absolute_difference_as_percent_of_the_mean_size": 2.9, "mean_absolute_difference_in_changes_between_members_as_percent_of_their_mean_size": 27.7}}}, {"quantity": "the polar phase's e33, in C/m²", "methods_and_checks": ["DFT, for one domain at 0 K, from structures that the learned potential PET-MAD proposed. Each functional has its own relaxations. Signs are for an axis along the polarisation, as counted from the fluorite structure. This quantity wasn't checked against measurements in HfO2 or ZrO2."], "members": [{"member": "Hf0.5Zr0.5O2", "note": "In every method the polar cell lies 25 to 31% of the way from the pure phase to the antipolar phase or the tetragonal phase, so its piezoelectric constants can be far from an undistorted one's. Of two searches for the stress-free polar phase, before any neutral vacancy was added, the less distorted cell was kept, which lay 25% of the way to another phase or variant. The other, at 39%, was 24 meV per formula unit lower in r²SCAN+rVV10.", "r²SCAN": -0.62, "PBEsol": -0.6, "LDA": -0.09, "HSE06": -0.5}, {"member": "HfO2", "note": "In every method the polar cell lies 40 to 42% of the way from the pure phase to the tetragonal phase, so its piezoelectric constants can be far from an undistorted one's.", "r²SCAN": -0.11, "PBEsol": 0.11, "HSE06": -0.02}, {"member": "ZrO2", "note": "In every method the polar cell lies 37 to 38% of the way from the pure phase to the tetragonal phase, so its piezoelectric constants can be far from an undistorted one's. Of two searches for the stress-free polar phase, before any neutral vacancy was added, the less distorted cell was kept, which lay 37% of the way to another phase or variant. The other, at 41%, was 8 meV per formula unit lower in r²SCAN+rVV10.", "r²SCAN": 0.01, "PBEsol": 0.03, "HSE06": 0.11}]}, {"quantity": "the polar phase's d33 with its plane clamped, in pm/V", "methods_and_checks": ["DFT, for one domain at 0 K, from structures that the learned potential PET-MAD proposed. Each functional has its own relaxations. Signs are for an axis along the polarisation, as counted from the fluorite structure. This quantity wasn't checked against measurements in HfO2 or ZrO2."], "members": [{"member": "Hf0.5Zr0.5O2", "note": "In every method the polar cell lies 25 to 31% of the way from the pure phase to the antipolar phase or the tetragonal phase, so its piezoelectric constants can be far from an undistorted one's. Of two searches for the stress-free polar phase, before any neutral vacancy was added, the less distorted cell was kept, which lay 25% of the way to another phase or variant. The other, at 39%, was 24 meV per formula unit lower in r²SCAN+rVV10.", "r²SCAN": -1.7, "PBEsol": -1.71, "LDA": -0.29, "HSE06": -1.34}, {"member": "HfO2", "note": "In every method the polar cell lies 40 to 42% of the way from the pure phase to the tetragonal phase, so its piezoelectric constants can be far from an undistorted one's.", "r²SCAN": -0.29, "PBEsol": 0.27, "HSE06": -0.06}, {"member": "ZrO2", "note": "In every method the polar cell lies 37 to 38% of the way from the pure phase to the tetragonal phase, so its piezoelectric constants can be far from an undistorted one's. Of two searches for the stress-free polar phase, before any neutral vacancy was added, the less distorted cell was kept, which lay 37% of the way to another phase or variant. The other, at 41%, was 8 meV per formula unit lower in r²SCAN+rVV10.", "PBEsol": 0.07, "HSE06": 0.31}]}, {"quantity": "the tetragonal phase's mean static permittivity", "methods_and_checks": ["DFT, for one domain at 0 K, from structures that the learned potential PET-MAD proposed. Each functional has its own relaxations. Against measurements, the static permittivity of stress-free cells in r²SCAN+rVV10 had errors of −31 to +145% (8 values) in HfO2 and its alloys and −11 to +27% (6 values) in ZrO2 and its alloys."], "members": [{"member": "Hf0.5Zr0.5O2", "note": "In r²SCAN+rVV10 it's nearer to the cubic phase than to the tetragonal one. In every method the tetragonal cell has distorted with the cell's own period, and only 55 to 62% of the Hf and Zr that could have eight bonds keep them. That can halve its permittivity.", "r²SCAN+rVV10": 29.0, "r²SCAN": 30.7, "PBEsol": 31.0, "LDA": 27.7, "HSE06": 29.0}, {"member": "HfO2", "note": "In r²SCAN+rVV10 it's nearer to the cubic phase than to the tetragonal one. In every method the tetragonal cell has distorted with the cell's own period, and only 43 to 49% of the Hf and Zr that could have eight bonds keep them. That can halve its permittivity. The tetragonal phase's ions don't respond linearly to fields of ±1 MV/cm in r²SCAN+rVV10, so its linear values may hold only for much smaller ones.", "r²SCAN+rVV10": 29.0, "r²SCAN": 28.9, "PBEsol": 31.5, "LDA": 29.4, "HSE06": 28.3}, {"member": "ZrO2", "note": "In r²SCAN+rVV10 it's nearer to the cubic phase than to the tetragonal one. In r²SCAN, PBEsol, LDA and HSE06 the tetragonal cell has distorted with the cell's own period, and only 49 to 74% of the Hf and Zr that could have eight bonds keep them. That can halve its permittivity.", "r²SCAN+rVV10": 32.5, "r²SCAN": 33.1, "PBEsol": 35.0, "LDA": 30.7, "HSE06": 30.9}], "agreement": {"margin": 0.3, "all methods": {"on_each_member's_sign": {"agree": 3, "disagree": 0}, "on_each_pair's_order": {"agree": 2, "disagree": 1}}, "r²SCAN against r²SCAN+rVV10": {"on_each_member's_sign": {"agree": 3, "disagree": 0}, "on_each_pair's_order": {"agree": 2, "disagree": 0, "too_close_to_tell": 1}, "mean_difference": 0.733, "mean_absolute_difference_as_percent_of_the_mean_size": 2.7, "mean_absolute_difference_in_changes_between_members_as_percent_of_their_mean_size": 51.4}, "PBEsol against r²SCAN+rVV10": {"on_each_member's_sign": {"agree": 3, "disagree": 0}, "on_each_pair's_order": {"agree": 2, "disagree": 0, "too_close_to_tell": 1}, "mean_difference": 2.33, "mean_absolute_difference_as_percent_of_the_mean_size": 7.7, "mean_absolute_difference_in_changes_between_members_as_percent_of_their_mean_size": 14.3}, "LDA against r²SCAN+rVV10": {"on_each_member's_sign": {"agree": 3, "disagree": 0}, "on_each_pair's_order": {"agree": 2, "disagree": 0, "too_close_to_tell": 1}, "mean_difference": -0.9, "mean_absolute_difference_as_percent_of_the_mean_size": 3.9, "mean_absolute_difference_in_changes_between_members_as_percent_of_their_mean_size": 62.9}, "HSE06 against r²SCAN+rVV10": {"on_each_member's_sign": {"agree": 3, "disagree": 0}, "on_each_pair's_order": {"agree": 2, "disagree": 0, "too_close_to_tell": 1}, "mean_difference": -0.767, "mean_absolute_difference_as_percent_of_the_mean_size": 2.5, "mean_absolute_difference_in_changes_between_members_as_percent_of_their_mean_size": 45.7}}}, {"quantity": "the monoclinic phase's mean static permittivity", "methods_and_checks": ["DFT, for one domain at 0 K, from structures that the learned potential PET-MAD proposed. Each functional has its own relaxations. Against measurements, the static permittivity of stress-free cells in r²SCAN+rVV10 had errors of −31 to +145% (8 values) in HfO2 and its alloys and −11 to +27% (6 values) in ZrO2 and its alloys."], "members": [{"member": "Hf0.5Zr0.5O2", "r²SCAN+rVV10": 17.6, "r²SCAN": 18.0, "PBEsol": 18.5, "LDA": 17.5, "HSE06": 17.3}, {"member": "HfO2", "r²SCAN+rVV10": 16.6, "r²SCAN": 17.0, "PBEsol": 17.5, "LDA": 16.7, "HSE06": 16.4}, {"member": "ZrO2", "r²SCAN+rVV10": 18.7, "r²SCAN": 19.1, "PBEsol": 19.5, "LDA": 18.4, "HSE06": 18.4}], "agreement": {"margin": 0.2, "all methods": {"on_each_member's_sign": {"agree": 3, "disagree": 0}, "on_each_pair's_order": {"agree": 3, "disagree": 0}}, "r²SCAN against r²SCAN+rVV10": {"on_each_member's_sign": {"agree": 3, "disagree": 0}, "on_each_pair's_order": {"agree": 3, "disagree": 0}, "mean_difference": 0.4, "mean_absolute_difference_as_percent_of_the_mean_size": 2.3, "mean_absolute_difference_in_changes_between_members_as_percent_of_their_mean_size": 0.0}, "PBEsol against r²SCAN+rVV10": {"on_each_member's_sign": {"agree": 3, "disagree": 0}, "on_each_pair's_order": {"agree": 3, "disagree": 0}, "mean_difference": 0.867, "mean_absolute_difference_as_percent_of_the_mean_size": 4.9, "mean_absolute_difference_in_changes_between_members_as_percent_of_their_mean_size": 4.8}, "LDA against r²SCAN+rVV10": {"on_each_member's_sign": {"agree": 3, "disagree": 0}, "on_each_pair's_order": {"agree": 3, "disagree": 0}, "mean_difference": -0.1, "mean_absolute_difference_as_percent_of_the_mean_size": 0.9, "mean_absolute_difference_in_changes_between_members_as_percent_of_their_mean_size": 19.0}, "HSE06 against r²SCAN+rVV10": {"on_each_member's_sign": {"agree": 3, "disagree": 0}, "on_each_pair's_order": {"agree": 3, "disagree": 0}, "mean_difference": -0.267, "mean_absolute_difference_as_percent_of_the_mean_size": 1.5, "mean_absolute_difference_in_changes_between_members_as_percent_of_their_mean_size": 4.8}}}]}